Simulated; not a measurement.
{"formula": "NaIBr3", "space_group": "P-1", "property": "band gap", "method": {"name": "HSE06, without phonons or spin–orbit coupling, but for the values that name the coupling", "program": "dft", "known_error": "In our tests on 150 semiconductors to which it gave 1 to 4 eV, HSE06 missed the measured gap by 0.3 eV on average, and was up to about 1 eV too narrow in ionic ones."}, "notes": ["The change that spin–orbit coupling makes to the gap is from HSE06 made self-consistent with it.", "In our tests on 16 gaps under 4 eV, HSE06 with the coupling was 0.2 eV narrower than measured on average, and it can be 1 eV narrower in an ionic crystal."], "caution": "The crystal's structure or ground state is in some doubt; see the notes after the results.", "structure": {"cell": {"a": 6.212, "b": 7.993, "c": 7.799, "alpha": 72.32, "beta": 72.22, "gamma": 63.91}, "sites": [["Na", "2i", 0.1955, 0.4232, 0.193], ["I", "2i", 0.229, 0.8902, 0.6809], ["Br", "2i", 0.0961, 0.2676, 0.5875], ["Br", "2i", 0.2928, 0.0376, 0.0946], ["Br", "2i", 0.3514, 0.5056, 0.7932]], "relaxed_in": "r²SCAN+rVV10", "starting_structure": "a calculated one from the Alexandria database"}, "values": {"band_gap_eV": 2.57, "gap_type": "direct", "valence_top_at": "Γ", "conduction_bottom_at": "Γ", "least_direct_gap_eV": 2.57, "band_gap_with_spin_orbit_eV": 2.38, "gap_type_with_spin_orbit": "indirect", "least_direct_gap_with_spin_orbit_eV": 2.48}, "ground_state": {"method": "r²SCAN+rVV10", "program": "dft", "energy_above_hull_meV_per_atom": 36, "band_gap_eV": 1.9, "band_gap_with_spin_orbit_eV": 1.74, "magnetic_order": "none"}, "notes_on_the_results": {"notes": ["The remaining notes are on the crystal's structure and ground state.", "The crystal's relaxation moved far from the starting structure."]}, "run_times": {"this_property": ["HSE06 single point with band energies, 2 runs (10 atoms): 10 s (12 k-points, bands at 1 k-point) and 37 s (36 k-points, bands at 9 k-points) on 16 vCPUs (Intel Xeon).", "HSE06+SOC single point with band energies (10 atoms, 12 k-points, bands at 1 k-point): 54 s on 16 vCPUs (Intel Xeon).", "Together these used 27 vCPU-minutes."]}}